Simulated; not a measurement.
{"formula": "Cs2AgAsCl6", "space_group": "Fm-3m", "property": "refractive index and optical absorption", "method": {"name": "r²SCAN+rVV10 by independent particles, moved to HSE06's gap, without excitons, local fields, phonons or spin–orbit coupling", "program": "dft", "known_error": "In our tests on 54 crystals with direct gaps over 1.2 eV, it missed the refractive index measured below the gap by 3% on average, while Abbe numbers were about a quarter too high, and absorption near the edge was often only half the measured."}, "notes": ["The onsets share the error of HSE06's gap. In our tests on 80 compounds of Cu or Ag, HSE06 missed the measured gap by 0.35 eV on average, and was usually too narrow.", "Coordinates of k are in the reciprocal axes of the conventional cell.", "The remaining notes are on the crystal's structure and ground state.", "r²SCAN+rVV10 puts Cu's and Ag's filled d levels too high, so such a compound's gap is typically 1 to 2 eV too narrow, and can close."], "caution": "Some of these results are doubtful; see the notes after them.", "values": {"refractive_index_at_long_wavelengths": 2.16, "electronic_permittivity": 4.67, "refractive_index_at_589_nm": 2.33, "abbe_number": null, "onset_of_direct_absorption_at_1_per_μm_eV": 3.23, "onset_above_band_gap_eV": 1.18, "onset_of_direct_absorption_at_10_per_μm_eV": 3.23, "direct_absorption_at_589_nm_per_μm": 0, "efficiency_of_an_ideal_solar_cell_0.5_μm_thick_by_direct_absorption_percent": 1.5}, "structure": {"cell": {"a": 10.344}, "sites": [["Cs", "8c", 0.25, 0.25, 0.25], ["Ag", "4a", 0, 0, 0], ["As", "4b", 0.5, 0.5, 0.5], ["Cl", "24e", 0.2581, 0, 0]], "relaxed_in": "r²SCAN+rVV10", "starting_structure": "a calculated one from the Alexandria database"}, "ground_state": {"method": "r²SCAN+rVV10", "program": "dft", "energy_above_hull_meV_per_atom": 0, "magnetic_order": "none"}, "notes_on_the_results": {"notes": ["Every transition is moved up by 0.67 eV, which makes the least direct gap 3.23 eV, as in HSE06. The band gap in HSE06 is 2.06 eV, and without phonons nothing is absorbed between the two.", "The transition across r²SCAN+rVV10's least direct gap, at a point near k = (0.78, 0.44, 0.22), is allowed: its Kane energy 2|p|²/m is 2.31 eV, as a mean over polarisations.", "Up to 10 eV, the mean ε₂, smoothed by 0.1 eV, has peaks of 6.2 at 3.4 eV, 7.5 at 4.4 eV and 2.3 at 7.9 eV.", "The index rises by 0.1773 from 656 to 486 nm, for an Abbe number of 7.5, which doesn't count, since with phonons the crystal would absorb some of that light across its indirect gap.", "Sunlight (AM1.5G) offers 13.4 mA/cm² above the band gap of 2.06 eV, of which a film 500 nm thick on a mirror, with no reflection at its front, absorbs 1.0 by direct transitions. With only the radiative loss of a perfect absorber with that gap, a film's efficiency would be 1.5%. With so indirect a gap a real film also absorbs with a phonon's help, as silicon does, and could be far more efficient."]}, "run_times": {"this_property": ["HSE06 single point with band energies (10 atoms, 4×4×4 k-mesh, bands at 1 k-point): 17 s on 16 vCPUs (Intel Xeon).", "r²SCAN+rVV10 single point with independent-particle optics (10 atoms, 4×4×4 k-mesh, 97 bands, k·p interpolation between the k-points): 16 s on 4 vCPUs (AMD EPYC).", "r²SCAN+rVV10 single point with independent-particle optics (10 atoms, 4×4×4 k-mesh, 1 k-point for the optics, 22 empty bands): 11 s on 4 vCPUs (AMD EPYC).", "Together these used 6.3 vCPU-minutes."]}}